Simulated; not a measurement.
{"series": "Loss of X from Sn(OiPr)3X as a radical, in the gas", "what_changes": "the ligand X", "about": "These values are gathered from the members' own records, and the series may have further members that aren't given here. A pair of members is compared in the methods that have both. The methods disagree on it if two put it in opposite orders, each by more than any stated margin, and it's otherwise too close to tell if one is within that margin. Signs are counted likewise. A percentage is null where the mean size is within the margin. Agreement between methods doesn't show that they're right.", "quantities": [{"quantity": "the reaction's enthalpy at 298 K, in kJ/mol", "methods_and_checks": ["Single points, in Gaussian bases, on PBE0-D3(BJ) structures, with shared vibrational and spin–orbit terms. CCSD(T) is in a triple-zeta basis, with MP2's correction to quadruple zeta. A member may never have been made. The check that follows covers only the members that are marked as within it. On 36 measured main-group bond enthalpies (nearly all to H, halogens or alkyls, and none of them to Ga or In), ωB97M-V is off by a mean of 10 kJ/mol (3.1%), and passes the marks that were set beforehand."], "members": [{"member": "SnCl(OiPr)3 (X = Cl)", "note": "It's within the check.", "ωB97M-V": 373.2, "PBE0-D3(BJ)": 364.3, "r²SCAN-D4": 358.8, "ωB97M(2)": 373.9}, {"member": "Sn(NMe2)(OiPr)3 (X = NMe2, dimethylamido)", "ωB97M-V": 248.1, "PBE0-D3(BJ)": 229.9, "r²SCAN-D4": 209.0, "ωB97M(2)": 256.6}, {"member": "Sn(OiPr)4 (X = OiPr, isopropoxo)", "ωB97M-V": 325.0, "PBE0-D3(BJ)": 302.6, "r²SCAN-D4": 292.3, "ωB97M(2)": 332.3}], "agreement": {"margin": 4.0, "all methods": {"on_each_member's_sign": {"agree": 3, "disagree": 0}, "on_each_pair's_order": {"agree": 3, "disagree": 0}}, "PBE0-D3(BJ) against ωB97M-V": {"on_each_member's_sign": {"agree": 3, "disagree": 0}, "on_each_pair's_order": {"agree": 3, "disagree": 0}, "mean_difference": -16.5, "mean_absolute_difference_as_percent_of_the_mean_size": 5.2, "mean_absolute_difference_in_changes_between_members_as_percent_of_their_mean_size": 10.8}, "r²SCAN-D4 against ωB97M-V": {"on_each_member's_sign": {"agree": 3, "disagree": 0}, "on_each_pair's_order": {"agree": 3, "disagree": 0}, "mean_difference": -28.7, "mean_absolute_difference_as_percent_of_the_mean_size": 9.1, "mean_absolute_difference_in_changes_between_members_as_percent_of_their_mean_size": 19.7}, "ωB97M(2) against ωB97M-V": {"on_each_member's_sign": {"agree": 3, "disagree": 0}, "on_each_pair's_order": {"agree": 3, "disagree": 0}, "mean_difference": 5.5, "mean_absolute_difference_as_percent_of_the_mean_size": 1.7, "mean_absolute_difference_in_changes_between_members_as_percent_of_their_mean_size": 6.2}}}, {"quantity": "the length of the bond that breaks, in Å", "methods_and_checks": ["Relaxed in PBE0-D3(BJ), in the DFT code. On 33 measured gas-phase bond lengths, PBE0-D3(BJ) is off by a mean of 0.009 Å (0.5%), and passes the marks that were set beforehand."], "members": [{"member": "SnCl(OiPr)3 (X = Cl)", "PBE0-D3(BJ)": 2.326}, {"member": "Sn(NMe2)(OiPr)3 (X = NMe2, dimethylamido)", "PBE0-D3(BJ)": 2.0}, {"member": "Sn(OiPr)4 (X = OiPr, isopropoxo)", "PBE0-D3(BJ)": 1.952}]}]}